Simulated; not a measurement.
{"formula": "MgF2", "space_group": "P4_2/mnm", "property": "surface energy and band edges", "of": {"face": "(1 1 0)", "termination": "F, with Mg2F2 at 1.29 Å beneath it as cut"}, "method": {"name": "r²SCAN on a slab, with HSE06 for the band edges that are marked so", "program": "dft", "known_error": "In our tests on ten faces, ionisation energies were on average 0.4 eV off in HSE06 and 0.8 in r²SCAN, and up to 1.1 and 1.7 too low (MgO), and seven faces' affinities 0.3 and 0.4 eV off on average, and up to 0.9 and 1.2; the surface energy is untested."}, "notes": ["The band edges are the crystal's own, and leave out the face's states in the gap.", "The cut breaks 10.0 Mg–F (1.98 Å) bonds per nm², for the two new faces together.", "The slab is bare and stoichiometric. A learned potential (PET-OMat) chose its cut and starting positions, from which r²SCAN relaxed it, with its middle held. A reconstruction may have been missed.", "The remaining notes are on the crystal's structure and ground state.", "The gap of a halide in r²SCAN is typically 25 to 35% too narrow, by our tests."], "caution": "Some of these results are doubtful; see the notes after them.", "values": {"surface_energy_J_per_m2": 0.78, "ionisation_energy_eV": 10.28, "electron_affinity_eV": 2.21, "ionisation_energy_hse06_eV": 11.41, "electron_affinity_hse06_eV": 1.94, "gap_at_face_eV": 6.96, "filled_surface_states_above_valence_top_eV": 0.97, "empty_surface_states_below_conduction_bottom_eV": 0.13, "tensile_surface_stress_averaged_over_directions_N_per_m": 0.6, "outer_atoms_move_out_from_slab_middle_A": {"F": 0.02}}, "structure": {"cell": {"a": 4.622, "c": 3.046}, "sites": [["Mg", "2a", 0, 0, 0], ["F", "4f", 0.303, 0.303, 0]], "relaxed_in": "r²SCAN", "starting_structure": "a calculated one from the Materials Project", "slab": {"atoms": 42, "thickness_A": 22.9, "surface_cell": {"a": 3.05, "b": 6.54, "gamma": 90.0}}}, "ground_state": {"method": "r²SCAN", "program": "dft", "energy_above_hull_meV_per_atom": 0, "magnetic_order": "none"}, "notes_on_the_results": {"notes": ["The gap is wider than any in our tests, so the band edges may be off by more than in those.", "The remaining notes are on the crystal's structure and ground state.", "The crystal's relaxation began in space group Pnnm with 6 atoms in the primitive cell, and ended within 0.03 Å of the higher symmetry of space group P4_2/mnm."]}, "run_times": {"this_property": ["The learned potential PET-OMat, first guess at the structure, which DFT may not use (6 atoms): 7 s on 4 vCPUs (Intel Xeon).", "The learned potential PET-OMat, screening and relaxations of candidate slabs, 3 runs (at most 128 atoms): from 23 s (1 face) to 3.6 min (13 faces) on 16 vCPUs (AMD EPYC), summing to 4.7 min.", "r²SCAN relaxation in a fixed cell, 5 runs (cell with vacuum, 4 steps): from 6 s (30 atoms, 12 k-points) to 16 s (30 atoms, 24 k-points) on 16 vCPUs (AMD EPYC), summing to 53 s.", "r²SCAN relaxation in a fixed cell (18 atoms, 24 k-points, cell with vacuum, 4 steps): 18 s on 4 vCPUs (AMD EPYC).", "r²SCAN single point, 10 runs: from 4 s (6 atoms, 224 k-points) to 26 s (30 atoms, 35 k-points, cell with vacuum) on 4 vCPUs (AMD EPYC), summing to 2.2 min.", "r²SCAN single point, 2 runs (42 atoms, cell with vacuum): 7 s (20 k-points) and 12 s (28 k-points) on 16 vCPUs (AMD EPYC).", "r²SCAN single point with band energies, 3 runs (cell with vacuum): from 21 s (42 atoms, 20 k-points, bands at 28 k-points) to 23 s (30 atoms, 35 k-points, bands at 37 k-points) on 16 vCPUs, summing to 66 s.", "r²SCAN single point with band energies, 2 runs (6 atoms, bands at 1 k-point): 4 s (108 k-points) and 5 s (175 k-points) on 4 vCPUs (AMD EPYC).", "HSE06 single point with band energies (6 atoms, 108 k-points, bands at 2 k-points): 6 s on 16 vCPUs (AMD EPYC).", "HSE06 single point, 3 runs (cell with vacuum): from 36 s (18 atoms, 12 k-points) to 83 s (30 atoms, 9 k-points) on 16 vCPUs (AMD EPYC), summing to 3.0 min.", "Together these used 2.9 vCPU-hours.", "These runs were for 3 cuts of its faces together."]}}